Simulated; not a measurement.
{"formula": "Ba6AmO8", "space_group": "Fm-3m", "property": "refractive index and optical absorption", "method": {"name": "r²SCAN by independent particles, moved to HSE06's gap, without excitons, local fields, phonons or spin–orbit coupling", "program": "dft", "known_error": "We have no test on magnets, and in our tests on 54 other crystals with direct gaps over 1.2 eV, it missed the refractive index measured below the gap by 3% on average."}, "notes": ["Spin–orbit coupling, which is left out, splits a partly filled f shell, and may change the gap and this spectrum markedly.", "The onsets share the error of HSE06's gap. We have no test on such magnets, and in our tests on four magnetic dioxides of actinides HSE06 missed the measured gap by 0.3 eV on average.", "Coordinates of k are in the reciprocal axes of the conventional cell.", "The remaining notes are on the crystal's structure and ground state.", "Nearly all the compounds of Am from which the hull is built are copies of like elements' compounds, so a missing competing phase is likelier than usual.", "A partly filled 5f shell has several states in r²SCAN, and a calculation can end in one that is up to 0.1 eV per atom above the lowest, with another gap and another ranking of the magnetic orders. In our tests against measurement, r²SCAN bound trivalent americium too weakly, by about 0.8 eV for each Am atom, and tetravalent by 0.4. So it can make americium divalent where it really isn't.", "r²SCAN puts the filled 5f levels of americium too high and the empty ones too low, so the real gap may be much wider than r²SCAN's, as it was by 1.5 to 2 eV in our tests of three dioxides.", "r²SCAN can choose the wrong magnetic order, or give one to a crystal that really has none."], "caution": "Some of these results are doubtful; see the notes after them.", "values": {"refractive_index_at_long_wavelengths": 1.89, "electronic_permittivity": 3.55, "refractive_index_at_589_nm": 1.95, "abbe_number": null, "onset_of_direct_absorption_at_1_per_μm_eV": 2.58, "onset_above_band_gap_eV": 0.13, "onset_of_direct_absorption_at_10_per_μm_eV": 5.33, "direct_absorption_at_589_nm_per_μm": 0, "efficiency_of_an_ideal_solar_cell_0.5_μm_thick_by_direct_absorption_percent": 7.2}, "structure": {"cell": {"a": 10.895}, "sites": [["Ba", "24d", 0, 0.25, 0.25], ["Am", "4a", 0, 0, 0], ["O", "8c", 0.25, 0.25, 0.25], ["O", "24e", 0.2077, 0, 0]], "relaxed_in": "r²SCAN", "starting_structure": "a guess, made by putting other elements into another crystal's structure, with its cell estimated from like compounds, by learned potentials and a fit to DFT's volumes"}, "ground_state": {"method": "r²SCAN", "program": "dft", "energy_above_hull_meV_per_atom": 26, "magnetic_order": "ferromagnetic"}, "notes_on_the_results": {"notes": ["Every transition is moved up by 1.61 eV, which makes the least direct gap 2.58 eV, as in HSE06. The band gap in HSE06 is 2.45 eV, and without phonons nothing is absorbed between the two.", "The transition across r²SCAN's least direct gap, at a point near k = (0.4, 0.38, 0), is weak: its Kane energy 2|p|²/m is 0.11 eV, as a mean over polarisations. No transition at that point up to 3.0 eV higher has a mean Kane energy of 1 eV.", "The polarisations' onsets lie close together: their spread, from where one reaches 1 per μm to where all do, is 0.06 eV.", "Up to 10 eV, the mean ε₂, smoothed by 0.1 eV, has peaks of 0.88 at 2.7 eV and 3.4 at 6.0 eV.", "The mean index rises by 0.2218 from 656 to 486 nm, for an Abbe number of 4.3, which doesn't count, since the crystal absorbs at or near those wavelengths.", "Sunlight (AM1.5G) offers 6.8 mA/cm² above the band gap of 2.45 eV, of which a film 500 nm thick on a mirror, with no reflection at its front, absorbs 3.7 by direct transitions. With only the radiative loss of a perfect absorber with that gap, a film's efficiency would be 7.2%. That is as uncertain as the absorption near the edge.", "The shift exceeds the gap that it corrects, so the strength of the absorption near the edge is uncertain. Where that absorption is strong, the index is uncertain too, even at long wavelengths. In a magnet one shift for all transitions is crude, and those within an ion's own shell, which colour many such crystals, are missing. Its magnetic order, with its orbitals, has less symmetry than the given structure, and so adds to any difference between polarisations. Domains, or warmth, would average that part out. With Am, spin–orbit coupling could lower the edge by anything from almost nothing to about 1.2 eV, and no value from this spectrum is corrected for that. If p, d or f levels of Am form a band edge, spin–orbit coupling mixes them, which can brighten a weak or forbidden transition, though not one that parity forbids. r²SCAN misplaces the f levels of Am, so the transitions from or to them are unreliable.", "The order of its spins splits polarisations that the given structure makes alike, so the spread of the onsets is unsure, and the birefringence may owe something to that order.", "The remaining notes are on the crystal's structure and ground state.", "The ground state's moments on americium are the spins alone, without the orbital moments that spin–orbit coupling brings. The real moments on americium, and their order, may be quite different, or they may vanish.", "A distortion to a lower symmetry strains the crystal by up to 0.7% and shifts atoms by up to 0.06 Å, which is averaged out in the structure that is given."]}, "run_times": {"this_property": ["HSE06 single point with band energies, 2 runs (15 atoms, 3×3×3 k-mesh, bands at 7 k-points, spin-polarised): 3.0 to 4.2 min each on 16 vCPUs (Intel Xeon).", "PBEsol+U single point, 2 runs (15 atoms, 2×2×2 k-mesh, spin-polarised): 9 s each on 4 vCPUs (Intel Xeon).", "PBEsol+U search for the lowest filling of the orbitals (15 atoms, 2×2×2 k-mesh, spin-polarised, light settings): 1.7 min on 4 vCPUs (Intel Xeon).", "r²SCAN single point with independent-particle optics, 2 runs (15 atoms, 5×5×5 k-mesh, spin-polarised): 76 s (1 k-point for the optics, 64 empty bands) and 19 min (104 empty bands, k·p interpolation between the k-points) on 4 vCPUs (Intel Xeon).", "Together these used 3.4 vCPU-hours."]}}